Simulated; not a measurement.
{"formula": "ScZr3", "space_group": "Pmm2", "property": "electric field gradients and quadrupole couplings", "method": {"name": "r²SCAN", "program": "dft", "known_error": "In our tests on 74 crystals, 83 quadrupole couplings of various elements lay typically 10% from the measured ones, and within 25% four times in five, though small ones can be far off."}, "notes": ["The gradients are for atoms at rest. Vzz is the tensor's principal value of largest size. A coupling is the size of eQVzz/h, for the isotope's tabulated quadrupole moment Q (Stone, IAEA, INDC(NDS)-0833, 2021). A site's number counts its element's sites in the structure's order."], "caution": "Some of these results are doubtful; see the notes after them.", "structure": {"cell": {"a": 3.258, "b": 5.121, "c": 5.666}, "sites": [["Sc", "1a", 0, 0, 0], ["Zr", "1b", 0, 0.5, 0.3296], ["Zr", "1c", 0.5, 0, 0.4957], ["Zr", "1d", 0.5, 0.5, 0.8265]], "relaxed_in": "r²SCAN", "starting_structure": "a calculated one from the Alexandria database"}, "values": {"sites": {"Sc": {"Vzz_1e21_V_per_m2": 1.96, "asymmetry": 0.72, "Vzz_axis": "along b", "isotope": "45Sc", "quadrupole_coupling_size_MHz": 10.5, "highest_NQR_line_MHz": 2.12}, "Zr1": {"Vzz_1e21_V_per_m2": 5.98, "asymmetry": 0.19, "isotope": "91Zr", "quadrupole_coupling_size_MHz": 25.4, "highest_NQR_line_MHz": 7.58}, "Zr2": {"Vzz_1e21_V_per_m2": -4.41, "asymmetry": 0.99, "isotope": "91Zr", "quadrupole_coupling_size_MHz": 18.8, "highest_NQR_line_MHz": 4.97}, "Zr3": {"Vzz_1e21_V_per_m2": 7.3, "asymmetry": 0.09, "isotope": "91Zr", "quadrupole_coupling_size_MHz": 31.1, "highest_NQR_line_MHz": 9.3}}}, "ground_state": {"method": "r²SCAN", "program": "dft", "energy_above_hull_meV_per_atom": 17, "magnetic_order": "none"}, "notes_on_the_results": {"notes": ["At Zr1, Zr2 and Zr3, a coarser mesh of k-points may change the gradient by up to a quarter, or by 0.04 × 10²¹ V/m² where it is small.", "Where the asymmetry is near 1, Vzz's sign and axis say little.", "The remaining notes are on the crystal's structure and ground state.", "Another structure of this formula, one from the Materials Project in space group P6_3/mmc, lies 10 meV per atom below the crystal."]}, "run_times": {"this_property": ["r²SCAN single point with electric field gradients, 2 runs (4 atoms): 21 s (4,180 k-points) and 32 s (10,500 k-points) on 16 vCPUs (Intel Xeon)."]}}